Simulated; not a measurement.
{"formula": "SrV3O8", "space_group": "C2/m", "property": "infrared spectrum", "method": {"name": "r²SCAN+U (U = 1 eV on V), from the harmonic vibrations at Γ and the Born charges, with those charges from Berry phases, and with the electronic permittivity in HSE06", "program": "dft", "known_error": "In our tests of r²SCAN on 200 measured infrared and Raman lines of 41 crystals, half of the frequencies were within 1.6% and nine in ten within 7%, soft ones worst, but no intensity was compared with a measurement; none of those tests was on a magnet."}, "notes": ["In our tests HSE06's electronic permittivity was 5% below the measured one in MnO, and 7 to 25% below PBEsol+U's in four oxides.", "By symmetry, the optical modes are 9Ag + 6Bg, seen in Raman spectra alone; and 7Au + 11Bu, seen in infrared spectra alone.", "Only a few kinds of bond are examined in naming a mode's motion, so it may also stretch others.", "The lines are at their harmonic, transverse frequencies. Stability away from Γ wasn't calculated. Intensities are areas, averaged over directions and for a mole of the formula as it's written. A relative one has the largest as 100, and is null where symmetry forbids the line. Brackets give the direction of the field that is absorbed. Only the main shares of the kinetic energy are given.", "The remaining notes are on the crystal's structure and ground state.", "r²SCAN+U can choose the wrong magnetic order, or give one to a crystal that really has none.", "A U can give moments to a compound with one d electron that really has none, as it does the metal SrVO₃, and VO₂, whose ions really pair."], "caution": "Some of these results are doubtful; see the notes after them.", "structure": {"cell": {"a": 8.429, "b": 5.587, "c": 7.197, "beta": 93.03}, "sites": [["Sr", "2a", 0, 0, 0], ["V", "2c", 0, 0, 0.5], ["V", "4i", 0.3689, 0, 0.7169], ["O", "4i", 0.2158, 0, 0.5473], ["O", "4i", 0.3, 0, 0.927], ["O", "8j", -0.0198, 0.2412, 0.697]], "relaxed_in": "r²SCAN+U (U = 1 eV on V)", "starting_structure": "a calculated one from the Open Quantum Materials Database"}, "values": {"infrared_active_lines": 18, "strongest_line_cm-1": 719, "its_intensity_km_per_mol": 4000, "total_intensity_km_per_mol": 18743, "highest_polar_longitudinal_frequency_cm-1": 1003, "lines": [{"frequency_cm-1": 25, "symmetry": "Au (∥ b)", "relative_intensity": 3, "raman_active": false, "kinetic_energy": "Sr 52%, O 42%"}, {"frequency_cm-1": 94, "symmetry": "Bu (⊥ b)", "relative_intensity": 0, "raman_active": false, "kinetic_energy": "Sr 72%, V 17%"}, {"frequency_cm-1": 122, "symmetry": "Ag", "relative_intensity": null, "raman_active": true, "kinetic_energy": "O 60%, V 40%"}, {"frequency_cm-1": 123, "symmetry": "Bg", "relative_intensity": null, "raman_active": true, "kinetic_energy": "O 95%"}, {"frequency_cm-1": 138, "symmetry": "Bu (⊥ b)", "relative_intensity": 4, "raman_active": false, "kinetic_energy": "O 41%, Sr 40%, V 19%"}, {"frequency_cm-1": 147, "symmetry": "Au (∥ b)", "relative_intensity": 3, "raman_active": false, "kinetic_energy": "O 56%, V 24%, Sr 19%"}, {"frequency_cm-1": 171, "symmetry": "Bg", "relative_intensity": null, "raman_active": true, "kinetic_energy": "O 63%, V 37%"}, {"frequency_cm-1": 196, "symmetry": "Ag", "relative_intensity": null, "raman_active": true, "kinetic_energy": "O 60%, V 40%"}, {"frequency_cm-1": 205, "symmetry": "Bu (⊥ b)", "relative_intensity": 10, "raman_active": false, "kinetic_energy": "O 45%, Sr 36%, V 20%"}, {"frequency_cm-1": 226, "symmetry": "Au (∥ b)", "relative_intensity": 5, "raman_active": false, "kinetic_energy": "O 96%"}, {"frequency_cm-1": 231, "symmetry": "Bu (⊥ b)", "relative_intensity": 39, "raman_active": false, "kinetic_energy": "V 67%, O 31%"}, {"frequency_cm-1": 243, "symmetry": "Bg", "relative_intensity": null, "raman_active": true, "kinetic_energy": "O 99%"}, {"frequency_cm-1": 282, "symmetry": "Au (∥ b)", "relative_intensity": 48, "raman_active": false, "kinetic_energy": "V 50%, O 49%"}, {"frequency_cm-1": 302, "symmetry": "Au (∥ b)", "relative_intensity": 0, "raman_active": false, "kinetic_energy": "O 77%, V 22%"}, {"frequency_cm-1": 328, "symmetry": "Ag", "relative_intensity": null, "raman_active": true, "kinetic_energy": "O 76%, V 24%"}, {"frequency_cm-1": 334, "symmetry": "Bu (⊥ b)", "relative_intensity": 7, "raman_active": false, "kinetic_energy": "O 88%"}, {"frequency_cm-1": 346, "symmetry": "Bu (⊥ b)", "relative_intensity": 14, "raman_active": false, "kinetic_energy": "O 73%, V 27%"}, {"frequency_cm-1": 358, "symmetry": "Ag", "relative_intensity": null, "raman_active": true, "kinetic_energy": "O 81%, V 19%"}, {"frequency_cm-1": 379, "symmetry": "Bg", "relative_intensity": null, "raman_active": true, "kinetic_energy": "O 94%"}, {"frequency_cm-1": 399, "symmetry": "Ag", "relative_intensity": null, "raman_active": true, "kinetic_energy": "O 94%"}, {"frequency_cm-1": 417, "symmetry": "Bu (⊥ b)", "relative_intensity": 52, "raman_active": false, "kinetic_energy": "O 66%, V 34%", "motion": "stretches V–O"}, {"frequency_cm-1": 426, "symmetry": "Ag", "relative_intensity": null, "raman_active": true, "kinetic_energy": "O 91%"}, {"frequency_cm-1": 427, "symmetry": "Au (∥ b)", "relative_intensity": 8, "raman_active": false, "kinetic_energy": "O 85%", "motion": "stretches V–O"}, {"frequency_cm-1": 429, "symmetry": "Bg", "relative_intensity": null, "raman_active": true, "kinetic_energy": "O 81%, V 19%"}, {"frequency_cm-1": 446, "symmetry": "Bu (⊥ b)", "relative_intensity": 17, "raman_active": false, "kinetic_energy": "O 54%, V 46%", "motion": "stretches V–O"}, {"frequency_cm-1": 705, "symmetry": "Ag", "relative_intensity": null, "raman_active": true, "kinetic_energy": "O 69%, V 31%", "motion": "stretches V–O"}, {"frequency_cm-1": 705, "symmetry": "Bu (⊥ b)", "relative_intensity": 90, "raman_active": false, "kinetic_energy": "O 58%, V 42%", "motion": "stretches V–O"}, {"frequency_cm-1": 719, "symmetry": "Au (∥ b)", "relative_intensity": 100, "raman_active": false, "kinetic_energy": "O 59%, V 41%", "motion": "stretches V–O"}, {"frequency_cm-1": 735, "symmetry": "Bg", "relative_intensity": null, "raman_active": true, "kinetic_energy": "O 68%, V 32%", "motion": "stretches V–O"}, {"frequency_cm-1": 826, "symmetry": "Bu (⊥ b)", "relative_intensity": 48, "raman_active": false, "kinetic_energy": "O 79%, V 21%", "motion": "stretches V–O"}, {"frequency_cm-1": 925, "symmetry": "Ag", "relative_intensity": null, "raman_active": true, "kinetic_energy": "O 100%", "motion": "stretches V–O"}, {"frequency_cm-1": 926, "symmetry": "Bu (⊥ b)", "relative_intensity": 18, "raman_active": false, "kinetic_energy": "O 86%", "motion": "stretches V–O"}, {"frequency_cm-1": 964, "symmetry": "Ag", "relative_intensity": null, "raman_active": true, "kinetic_energy": "O 70%, V 30%", "motion": "stretches V–O"}]}, "ground_state": {"method": "r²SCAN+U", "program": "dft", "energy_above_hull_meV_per_atom": 10, "magnetic_order": "ferromagnetic", "kind_of_order_is_decided_in_this_method": false}, "notes_on_the_results": {"notes": ["The second strongest line, at 705 cm⁻¹, is 90% as strong as the strongest, so a small error could make them change places.", "The Born charges, as means over directions and each element's atoms, are 2.74 for Sr, 5.19 for V and −2.29 for O. A line's dipole needn't follow from the mean Born charges, since their principal values run from 3.57 to 8.63 for V and from −6.30 to −0.80 for O.", "The polar mode at 25 cm⁻¹ is so soft that a small error in the forces would move it far.", "The remaining notes are on the crystal's structure and ground state.", "The magnetic order is undecided, since the lowest states are too close to rank with confidence.", "The gap depends on the order: in r²SCAN+U and on the same k-points, another state, with opposed spins and no net moment, has a gap that is 0.17 eV wider."]}, "run_times": {"this_property": ["r²SCAN+U finite-difference Γ-point phonons with their ground state, 2 runs (12 atoms, spin-polarised): 9.2 min (144 k-points) and 24 min (576 k-points) on 16 vCPUs (AMD EPYC).", "r²SCAN+U single point with Berry-phase polarisation, 23 runs (12 atoms, 384 k-points, spin-polarised): 50 s to 3.3 min each on 16 vCPUs (AMD EPYC), summing to 39 min.", "HSE06 single point (12 atoms, 48 k-points, spin-polarised): 2.3 min on 16 vCPUs (AMD EPYC).", "HSE06 DFPT permittivity and Born charges with their ground state (12 atoms, 48 k-points, 4×4×4 k-mesh for the field's response in a reduced basis, 288-point k-mesh for the sum of the electric susceptibility, 3×3×3 k-mesh for the exact exchange in that response, spin-polarised): 69 min on 32 vCPUs (AMD EPYC).", "Together these used 57 vCPU-hours."]}}